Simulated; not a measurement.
{"formula": "BiAsSe", "space_group": "Pnma", "property": "surface energy and work function", "of": {"face": "(2 1 0)", "terminations": ["half a plane of BiAsSe, with BiAsSe at 0.26 Å beneath it as cut", "half a plane of BiAsSe, with BiAsSe at 2.53 Å beneath it as cut"]}, "method": {"name": "r²SCAN+rVV10 on a slab", "program": "dft", "known_error": "In our r²SCAN tests, work functions were 0.2 eV too low on average and up to 0.7 (37 faces of 16 crystals), and five elements' mean surface energies within 21% of measurement; compounds' are untested."}, "notes": ["The surface stress is rough: in our test on one face of a metal, it went from 0.8 to 1.9 N/m with the mesh and the thickness.", "The cut leaves half of one plane on each side, and a face that ends in a whole plane can have very different values.", "The cut breaks 8.8 Bi–Se (2.77 to 3.23 Å), 1.8 As–As (2.52 Å) and 1.8 Bi–As (2.83 Å) bonds per nm², for the two new faces together.", "The slab's two sides differ, so its energy and stress are their means, and any pair of numbers is in the order of the terminations.", "The slab is bare and stoichiometric. A learned potential (PET-OMat) chose its cut and starting positions, from which r²SCAN+rVV10 relaxed it, with its middle held. A reconstruction may have been missed, and no other thickness was tried.", "The values leave out spin–orbit coupling."], "caution": "Some of these results are doubtful; see the notes after them.", "structure": {"cell": {"a": 8.031, "b": 3.889, "c": 10.152}, "sites": [["Bi", "4c", 0.1386, 0.25, 0.2107], ["As", "4c", 0.0986, 0.25, 0.4879], ["Se", "4c", 0.0944, 0.25, 0.8509]], "relaxed_in": "r²SCAN+rVV10", "starting_structure": "a calculated one from the Alexandria database", "slab": {"atoms": 48, "thickness_A": 11.2, "surface_cell": {"a": 10.15, "b": 11.18, "gamma": 90.0}}}, "values": {"mean_surface_energy_J_per_m2": 0.55, "work_function_eV": null, "mean_tensile_surface_stress_averaged_over_directions_N_per_m": 0.1, "outer_atoms_move_out_from_slab_middle_A": [{"Se": 0.2, "As": -0.09, "Bi": -0.09}, {"Se": 0.04, "As": -0.19, "Bi": -0.21}]}, "ground_state": {"method": "r²SCAN+rVV10", "program": "dft", "energy_above_hull_meV_per_atom": 62, "magnetic_order": "none"}, "notes_on_the_results": {"notes": ["The crystal has next to no gap, but the slab has one of 0.26 eV, and its Fermi level is taken at the middle of that. So its levels are unreliable, and aren't given as values.", "Relaxing forms new As–Se bonds of 2.41 Å.", "It moves Bi atoms by up to 1.9 Å, so the values are of a face that has rearranged, and may no longer end as it was cut.", "Another cut of this face gives 0.66 J/m²."]}, "run_times": {"this_property": ["The learned potential PET-OMat, first guess at the structure, which DFT may not use (12 atoms): 11 s on 4 vCPUs (AMD EPYC).", "The learned potential PET-OMat, screening and relaxations of candidate slabs, 3 runs (at most 112 atoms): from 39 s (1 face) to 6.2 min (14 faces) on 16 vCPUs (AMD EPYC), summing to 8.1 min.", "r²SCAN+rVV10 relaxation in a fixed cell, 4 runs (cell with vacuum): from 7.4 min (24 atoms, 30 k-points, 7 steps) to 87 min (48 atoms, 16 k-points, 14 steps) on 16 vCPUs, summing to 2.4 h.", "r²SCAN+rVV10 single point, 7 runs: from 40 s (12 atoms, 686 k-points) to 16 min (48 atoms, 30 k-points, cell with vacuum) on 16 vCPUs, summing to 30 min.", "r²SCAN+rVV10 single point with band energies, 3 runs (cell with vacuum): from 2.5 min (24 atoms, 70 k-points, bands at 21 k-points) to 21 min (48 atoms, 30 k-points, bands at 14 k-points) on 16 vCPUs, summing to 29 min.", "Together these used 56 vCPU-hours.", "These runs were for 4 cuts of its faces together."]}}